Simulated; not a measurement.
{"formula": "Ti5TaIr2", "space_group": "P-4m2", "property": "magnetic moments under pressure", "method": {"name": "r²SCAN, from cells of slightly less and more volume with the shape and atoms relaxed, at 0 K", "program": "dft", "known_error": "In our tests of r²SCAN on three strongly magnetic metals, the net moment's fall with pressure was within 12% of the measured one in two of them, but three times too small in YFe₂, and in 29 crystals whose d ln m/d ln V was 1 or more, another meta-GGA found no magnetic order in half, and typically differed by a factor of two in the rest."}, "notes": ["The values leave out spin–orbit coupling."], "caution": "The crystal's structure or ground state is in some doubt; see the notes after the results.", "structure": {"cell": {"a": 5.029, "c": 5.01}, "sites": [["Ti", "1a", 0, 0, 0], ["Ti", "4k", 0.2496, 0.5, 0.2467], ["Ta", "1d", 0, 0, 0.5], ["Ir", "2g", 0, 0.5, 0.746]], "relaxed_in": "r²SCAN", "starting_structure": "a calculated one from the Open Quantum Materials Database"}, "values": {"log_moment_slope_with_log_volume": 2.02, "hydrostatic_bulk_modulus_GPa": 191}, "ground_state": {"method": "r²SCAN", "program": "dft", "energy_above_hull_meV_per_atom": 0, "magnetic_order": "antiferromagnetic", "kind_of_order_is_decided_in_this_method": false}, "notes_on_the_results": {"notes": ["With 2% less and more volume (steps of 0.02 in ln V), and the shape and atoms relaxed, in the same magnetic order, the pressure changes by +3.98 and −3.66 GPa, which is a bulk modulus of 191 GPa. Each 1% of volume changes a by 0.35% and c by 0.31%.", "The integral of the spin density's size, which is 0.24 μB per atom, changes by −3.95% when squeezed and by +4.12% when stretched, so d ln m/d ln V is 2.02.", "The remaining notes are on the crystal's structure and ground state.", "The magnetic order is undecided, since the lowest states are too close to rank with confidence. DFT often gives a metal weak moments that the real one lacks, so this one's may not be real."]}, "run_times": {"this_property": ["r²SCAN relaxation in a fixed cell, 5 runs (16 atoms, 384 k-points, spin-polarised): from 47 s (2 steps) to 90 s (4 steps) on 16 vCPUs (AMD EPYC), summing to 5.7 min."]}}